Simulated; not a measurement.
{"formula": "K2TeO2F4", "space_group": "I4/m", "property": "relaxed structure and formation energy", "method": {"name": "r²SCAN", "program": "dft", "known_error": "On oxides and halides in our tests, it missed measured formation enthalpies by 0.07 eV per atom and volumes by 1% on average. Its competing phases and elements may have used any of our builds. Put on one zero, their energies agreed within 0.13 meV per atom in nine of ten, but about one magnetic run in fifty ended in another state."}, "notes": ["A learned potential took the relaxation's first steps, and DFT finished it. No distortion of lower symmetry was looked for, except any that an order of spins or orbitals brings, so the crystal may be unstable against one.", "The values with spin–orbit coupling rest on a further run, with no atom moved. All the others leave it out.", "The hull is built from a list of measured and predicted phases of these elements, in the same method. Most of those were relaxed by a learned potential and then loosely by DFT, which in a few left the potential's cell as it was.", "The formation energy is relative to bcc K, trigonal Te, O₂ molecules and F₂ molecules.", "The gap in r²SCAN is typically 20 to 30% too narrow, by our tests."], "values": {"formation_energy_eV_per_atom": -2.231, "energy_above_hull_meV_per_atom": 0, "cohesive_energy_eV_per_atom": 3.69, "band_gap_eV": 4.17, "gap_is_direct": false, "least_direct_gap_eV": 4.19, "density_g_per_cm3": 3.39, "volume_Å3_per_atom": 17.08, "magnetic_order": "none", "formation_energy_with_spin_orbit_eV_per_atom": -2.223, "band_gap_with_spin_orbit_eV": 4.16, "least_direct_gap_with_spin_orbit_eV": 4.19, "dimensions_of_bonding": 3, "is_polar": false, "nearest_neighbours_Å": {"Te–O": 1.81, "Te–F": 1.94, "K–F": 2.82}, "neighbours": {"K": "8 F (4 at 2.82 and 4 at 3.47 Å) and 4 O at 2.90 Å", "Te": "2 O at 1.81 Å and 4 F at 1.94 Å", "O": "1 Te at 1.81 Å and 4 K at 2.90 Å", "F": "1 Te at 1.94 Å and 4 K (2 at 2.82 and 2 at 3.47 Å)"}, "shortest_distances_of_other_pairs_Å": {"K–Te": 3.71}, "lowest_mixture_of_other_formulas": [{"formula": "K2TeF6", "space_group": "P31c", "share_of_atoms": 0.524, "formation_energy_eV_per_atom": -2.663, "structure_is_by_analogy": true}, {"formula": "K3TeO3F3", "space_group": "R3", "share_of_atoms": 0.318, "formation_energy_eV_per_atom": -2.149, "structure_is_from": "OQMD"}, {"formula": "KTe2O6", "space_group": "C2/m", "share_of_atoms": 0.095, "formation_energy_eV_per_atom": -1.263, "structure_is_from": "the Materials Project"}, {"formula": "O2", "space_group": "C2/m", "share_of_atoms": 0.064, "formation_energy_eV_per_atom": -0.028, "structure_is_from": "the Materials Project"}], "energy_above_that_mixture_meV_per_atom": -32}, "structure": {"cell": {"a": 5.675, "c": 9.544}, "sites": [["K", "4d", 0, 0.5, 0.25], ["Te", "2a", 0, 0, 0], ["O", "4e", 0, 0, 0.1896], ["F", "8h", 0.1688, 0.2973, 0]], "relaxed_in": "r²SCAN", "before_relaxation": {"source": "a calculated one, made by putting other elements into a structure from the Materials Project or the Crystallography Open Database and relaxing it with the learned potential PET-OMat", "space_group": "I4/m", "cell": {"a": 5.846, "c": 9.735}, "sites": [["K", "4d", 0, 0.5, 0.25], ["Te", "2a", 0, 0, 0], ["O", "4e", 0, 0, 0.1886], ["F", "8h", 0.1621, 0.2963, 0]]}}, "notes_on_the_results": {"notes": ["Another structure of this formula, one built by analogy with a form of Rb₂TeO₂F₄, in space group C2/m, lies 2 meV per atom below the crystal, which counts as a tie, and its volume is about 11% smaller.", "No moments survive from a start with parallel spins.", "The band gap is indirect, from the zone-boundary point k = (0, 0, 1) to Γ. The least direct gap lies at Γ. Here k is in the reciprocal axes of the conventional cell."]}, "run_times": {"relaxation_and_ground_state": ["The learned potential PET-MAD, first guess at the structure, which DFT may not use (9 atoms): 18 s on 4 vCPUs (Intel Xeon).", "r²SCAN single point, 3 runs (9 atoms): from 5 s (36 k-points) to 11 s (245 k-points) on 4 vCPUs, summing to 23 s.", "r²SCAN relaxation (9 atoms, 4×4×4 k-mesh, 6 steps): 10 s on 4 vCPUs (Intel Xeon).", "r²SCAN single point with band energies, 2 runs (9 atoms, 4×4×4 k-mesh): 5 s (bands at 6 k-points) and 10 s (bands at 63 k-points) on 4 vCPUs (Intel Xeon).", "r²SCAN+SOC single point with band energies (9 atoms, 36 k-points, bands at 10 k-points): 9 s on 4 vCPUs (Intel Xeon).", "Together these used 5.0 vCPU-minutes."]}}